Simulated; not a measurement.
{"formula": "Nb5Ge3", "space_group": "I4/mcm", "property": "a structure, formation energy and energy above competing phases from up to four learned potentials", "method": {"name": "a look by learned potentials, starting from the crystal as relaxed in r²SCAN", "program": "UPET 0.3.1; MACE 0.3.16; ASE 3.30", "run_in": "the learned potential PET-MAD", "as_run": ["Learned potentials relaxed the crystal again, with its symmetry kept, so the structure and all values here come from their relaxations and not from DFT's. They give no moments and no gap. This is PET-MAD's structure."], "in_general": "Up to four learned potentials, and not DFT, relax the crystal, its elements and its likeliest competing phases: PET-MAD 1.6 and PET-OMATPES, which learned r²SCAN, and PET-OMat and MACE-MPA-0, which learned PBE. The first that suits it gives the values. None has dispersion or tells magnetic orders apart. For nine in ten dense, nonmagnetic crystals, volume was within 1% of r²SCAN's, and energy above competing phases within 25 meV per atom. ASE relaxes each structure, and our own scripts compare their energies. A gas is taken as a solid, with a fixed correction to r²SCAN's gas in the potentials that learned that functional."}, "notes": ["potential | learned from | space group | volume (Å³ per atom) | formation energy (eV per atom) | height above the lowest mixture (meV per atom) | height above the formula's lowest other listed structure (meV per atom)", "Fixed settings of the potentials' relaxations of a crystal and its competing phases, unless a run says otherwise: BFGS moves the atoms and the cell together, in steps of up to 0.15 Å, until the forces are under 0.003 eV/Å or ten energies in a row lie within 0.04 meV per atom. It stops after 300 steps, or fewer in a cell of over 20 atoms, and has then settled only if its energy moved by under 2 meV per atom in the last fifth of those steps."], "structure": {"cell": {"a": 10.188, "c": 5.138}, "sites": [["Nb", "4b", 0, 0.5, 0.25], ["Nb", "16k", 0.0758, 0.2222, 0], ["Ge", "4a", 0, 0, 0.25], ["Ge", "8h", 0.1654, 0.6654, 0]], "relaxed_in": "r²SCAN", "starting_structure": "a calculated one from the Materials Project"}, "values": {"volume_in_a_learned_potential_at_its_own_relaxed_structure_in_Å³_per_atom": 16.71, "formation_energy_in_a_learned_potential_at_its_own_relaxed_structures_in_eV_per_atom": -0.542, "energy_above_competing_phases_in_a_learned_potential_at_its_own_relaxed_structures_in_meV_per_atom": 8}, "notes_on_the_results": {"notes": ["Learned potentials relaxed the crystal again, with its symmetry kept, so the structure and all values here come from their relaxations and not from DFT's. They give no moments and no gap. This is PET-MAD's structure.", "Relaxed Nb₅Ge₃: space group I4/mcm, 16 atoms in the primitive cell, 16.71 Å³ per atom, 8.48 g/cm³", "{\"group\": \"I4/mcm\", \"cell\": {\"a\": 10.184, \"c\": 5.156}, \"sites\": [[\"Nb\", \"4b\", 0, 0.5, 0.25], [\"Nb\", \"16k\", 0.076, 0.222, 0], [\"Ge\", \"4a\", 0, 0, 0.25], [\"Ge\", \"8h\", 0.1653, 0.6653, 0]]}", "Neighbours: Nb1 has 10 Nb (2 at 2.58 and 8 at 3.21 Å) and 4 Ge at 2.71 Å. Nb2 has 6 Ge at 2.70 to 2.96 Å and 9 Nb at 2.91 to 3.38 Å. Ge1 has 2 Ge at 2.58 Å and 8 Nb at 2.72 Å. Ge2 has 10 Nb (2 at 2.70, 4 at 2.71 and 4 at 2.96 Å).", "PET-MAD | r²SCAN | I4/mcm | 16.71 | −0.542 | −29 | 8", "PET-OMATPES | r²SCAN | I4/mcm | 16.82 | −0.534 | −26 | 8", "PET-OMat | PBE | I4/mcm | 17.01 | −0.484 | −37 | −1", "MACE-MPA-0 | PBE | I4/mcm | 16.87 | −0.501 | −42 | −3", "Each potential's energies are on its own scale. It relaxed the elements too, and the listed phases that were likeliest to compete: 4 compounds of other formulas and one other structure of this formula. In PET-MAD the energy above these competing phases is 8 meV per atom, which is the height above the lowest other listed structure.", "In PET-MAD, the lowest mixture is 53% Nb₁₀Ge₇ (from the Materials Project, space group P-31m) and 47% Nb₂Ge (from Alexandria, space group Pnma), by atoms. In PET-OMATPES and PET-OMat, it is 53% Nb₁₀Ge₇ (from the Materials Project, space group P-3m1) and 47% Nb₂Ge (from Alexandria, space group Pnma), by atoms. In MACE-MPA-0, it is 62% Nb₃Ge₂ (structure by analogy, space group P4/mbm) and 38% Nb₂Ge (from Alexandria, space group Pnma), by atoms. In each potential, the formula's lowest other listed structure is Nb₅Ge₃ (from Alexandria, space group I4/mcm).", "Relaxing the crystal took 9 steps in PET-MAD, 8 steps in PET-OMATPES (from PET-MAD's result), 8 steps in PET-OMat and 9 steps in MACE-MPA-0."]}, "run_times": {"this_calculation": ["The learned potentials MACE-MPA-0, PET-MAD, PET-OMat and PET-OMATPES, relaxation in each, 10 runs: from 16 s (16 atoms) to 49 s (12 atoms) on 4 vCPUs (AMD EPYC), summing to 5.6 min."]}}